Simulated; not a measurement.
{"formula": "NaBi(SeO4)2", "space_group": "C2/m", "property": "orbital make-up of the electronic states", "method": {"name": "r²SCAN, with Löwdin's projections of the states", "program": "our DFT code", "known_error": "In our tests on 61 crystals, our DFT code and VASP agreed within 0.05 eV on a centre and 1 point on a share nine times in ten, but another choice of orbitals often changes a share by 10 to 60% of itself, and typically moves a centre by 0.1 eV, or by 0.3 for an early metal's d and 0.7 for a metal's p."}, "notes": ["Our DFT code projects the states on free atoms' orbitals, made orthogonal by Löwdin's method, and our own script averages over energy, so counts and shares are approximate.", "A shell's centre is the mean energy of the middle 80% of its filled states, over all its element's atoms, and its marks are the means around their 10% and 90% points. Its count includes its share of the bonds, so a formally empty shell has one too.", "What a shell has below the lowest energy that is counted, as in the 2s bands of N, O and F, is left out, so its count can be short.", "Energies are from the valence-band top, and states are counted down to −12 eV, or −17 for Bi 6s. A shell may have gaps between its marks, so its centre is a mean and needn't be a level. Weight in a distant band can pull a mark far out, and the centre too.", "The shares of the highest filled and the lowest empty state are means over any states that are degenerate with them. Those within 0.3 eV can differ, since a flatter band nearby can outweigh that state.", "The rest of the states lies in shells that aren't named, such as most elements' outer s, or in no orbital, as between the atoms. At the lowest empty state it is so large that the named shells are a poor description. Most metals' empty p shells aren't projected on, so their neighbours' counts and shares take in part of that weight.", "These states are calculated without spin–orbit coupling, which would split Bi 6p and Se 4p.", "The remaining notes are on the crystal's structure and ground state.", "With spin–orbit coupling a gap in r²SCAN is usually too narrow, so it needn't be nearer the real one than the gap without."], "values": {"filled_shells": {"Bi 6s": {"electrons_per_atom": 1.9, "centre_eV": -7.95, "lower_mark_eV": -11.0, "upper_mark_eV": -0.5}, "Bi 6p": {"electrons_per_atom": 1.2, "centre_eV": -4.4, "lower_mark_eV": -8.2, "upper_mark_eV": -2.2}, "Se 4p": {"electrons_per_atom": 1.4, "centre_eV": -5.53, "lower_mark_eV": -6.4, "upper_mark_eV": -3.5}, "O 2p": {"electrons_per_atom": 4.9, "centre_eV": -2.51, "lower_mark_eV": -6.4, "upper_mark_eV": -0.7}}, "shares_within_0.3_eV_of_the_valence_band_top_percent": {"O 2p": 83, "Bi 6s": 13, "the rest": 3}, "shares_within_0.3_eV_of_the_conduction_band_bottom_percent": {"Bi 6p": 35, "O 2p": 26, "Se 4p": 3, "the rest": 36}, "shares_of_the_highest_filled_state_percent": {"O 2p": 83, "Bi 6s": 14, "the rest": 3}, "shares_of_the_lowest_empty_state_percent": {"Bi 6p": 31, "O 2p": 24, "Se 4p": 4, "the rest": 42}}, "structure": {"cell": {"a": 8.613, "b": 5.729, "c": 7.567, "beta": 90.36}, "sites": [["Na", "2a", 0, 0, 0], ["Bi", "2c", 0, 0, 0.5], ["Se", "4i", 0.364, 0, 0.2518], ["O", "4i", 0.26, 0, 0.0754], ["O", "4i", 0.2669, 0, 0.4408], ["O", "8j", 0.0232, 0.2636, 0.7413]], "relaxed_in": "r²SCAN", "starting_structure": "a calculated one, made by putting other elements into a structure from the Materials Project or the Crystallography Open Database and relaxing it with the learned potential PET-OMat"}, "ground_state": {"method": "r²SCAN", "program": "our DFT code", "energy_above_hull_meV_per_atom": 23, "magnetic_order": "none"}, "notes_on_the_results": {"notes": ["The remaining notes are on the crystal's structure and ground state.", "The crystal lies 23 meV per atom above another structure of this formula, one from OQMD in space group I-4.", "Without spin–orbit coupling, a wide gap in r²SCAN of an oxide of Bi is typically within about 10% of the measured edge of absorption."]}, "run_times": {"this_property": ["Our DFT code, r²SCAN single point with density of states (12 atoms, 144 k-points, 1,152-point k-mesh for the density of states): 17 s on 16 vCPUs (AMD EPYC)."]}}